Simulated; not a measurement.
{"formula": "Ca2Al2O5", "space_group": "Ima2", "property": "point defect", "of": {"defect": "Ca vacancy"}, "method": {"name": "HSE06 supercell at one k-point, with the atoms relaxed from where r²SCAN left them after a search in PBEsol, and corrected for its size, with r²SCAN's changes of energy in a larger supercell of 216 atoms", "program": "VASP 6.6.1, with our DFT code for the band gap and the permittivities, and pydefect 0.10.1 for the correction", "known_error": "This sort of defect wasn't checked systematically, but donors' levels deeper than 0.1 eV were 0.3 eV from measured ones on average, and anion vacancies' 0.5 eV; it binds localised holes less deeply than our study in r²SCAN, by up to 2 eV in the widest gaps; those tests had no larger supercell and no relaxation in the hybrid."}, "notes": ["Charges from +2 to −2 were calculated, in a supercell of 90 atoms whose images lie 11.0 Å apart. There, at one mean-value k-point, away from Γ, VASP relaxed 51 defect structures with PBEsol, and then, with r²SCAN, the best at each charge that the defect held. A relaxation stops, often at its first step in the second functional, once it is predicted to gain under 4 meV more in the first or 8 meV in the second, and that gain is counted. One that runs out of steps may have up to 50 meV left. The size correction (after Kumagai and Oba) uses a static permittivity of 9.8 to 14.3 by axis.", "At a charge of 0 or above, the vacancy's holes can bond the anions around it in many ways. So further starting structures brought those anions together, or moved one towards the empty site. The most promising new structures, if any, were also relaxed in r²SCAN, and count where it finds them clearly lower. A still lower one isn't ruled out.", "Only the nearest neighbours are listed, so longer bonds may be left out.", "The remaining notes are on the crystal's structure and ground state.", "The measured crystal that matches it was made under high pressure, and may be only metastable at normal pressure.", "The gap in r²SCAN is typically 20 to 30% too narrow, by our tests."], "caution": "Some of these results are doubtful; see the notes after them.", "structure": {"cell": {"a": 14.374, "b": 5.404, "c": 5.228}, "sites": [["Ca", "8c", 0.1074, 0.0245, 0], ["Al", "4a", 0, 0, 0.4936], ["Al", "4b", 0.25, 0.5744, 0.0427], ["O", "4b", 0.25, 0.6365, 0.3791], ["O", "8c", 0.0104, 0.7477, 0.2447], ["O", "8c", 0.1412, 0.0562, 0.4792]], "relaxed_in": "r²SCAN", "starting_structure": "a measured one from the Crystallography Open Database"}, "values": {"host_band_gap_eV": 5.35, "stable_charges": [0, -1, -2], "transition_levels": [{"charges": "0/-1", "above_valence_band_eV": null, "below_conduction_band_eV": null}, {"charges": "-1/-2", "above_valence_band_eV": 0.8, "below_conduction_band_eV": 4.55}], "capture_of_a_carrier": {"charge_before": -1, "captures": "electron", "zero_phonon_line_eV": 4.55, "relaxation_energy_eV": 1.22, "mean_phonon_energy_meV": 68, "huang_rhys_factor": 18.0, "classical_barrier_to_nonradiative_capture_eV": 2.29, "emission_peak_if_radiative_eV": 3.34, "emission_width_at_300_K_eV": 0.73}}, "ground_state": {"method": "r²SCAN", "program": "our DFT code", "energy_above_hull_meV_per_atom": 0, "magnetic_order": "none"}, "notes_on_the_results": {"notes": ["VASP then relaxed the perfect cell and six of the defect's structures in HSE06, on the same lattice. The perfect cell's atoms moved by up to 0.01 Å, which gained 0.01 eV, and the defect's structures were given the same moves beforehand. The valence-band top is the perfect cell's highest level, moved by r²SCAN's step from its k-point to the true top. The gap of 5.35 eV is HSE06's by our DFT code on r²SCAN's structure, plus the 0.05 eV by which relaxing widened it at the cell's k-point.", "A carrier that is widely spread in r²SCAN isn't shown to be localised in the hybrid. In so small a cell its exchange with itself and the size correction then make its level too deep, so that isn't settled. In our tests such acceptors came out 0.15 to 0.35 eV deeper than measured.", "With r²SCAN, VASP also relaxed the states that are stable or nearly so in a larger supercell, of 216 atoms whose images lie 14.4 Å apart, and corrected them likewise. That changed their energies by −0.03 eV at −1 and 0.00 eV at −2. HSE06 wasn't run in that cell, and its energies at those charges are given the same changes.", "As the Fermi level rises through the gap, the defect's charge goes from 0 to −1, then −2. (0/−1) isn't settled, and came out 0.32 eV above the valence-band top and 5.03 eV below the conduction-band bottom. (−1/−2) lies 0.80 eV above the valence-band top and 4.55 eV below the conduction-band bottom. No positive state was found to be stable in the gap (though the crossing (+2/0) lies only 0.08 eV inside the valence band).", "Counting from the valence-band top, the study from r²SCAN's energies, in HSE06's gap of 5.30 eV on r²SCAN's structure, has (0/−1) not settled; (−1/−2) at 1.43 eV. That study's energy at a charge of −1 isn't plain r²SCAN's, whose self-interaction tends to spread a carrier. The trapped hole's energy is taken from its orbital, as calculated in the same structure without that carrier.", "At a charge of −2, its 8 nearest O (at first 2.31 to 2.77 Å away) move about 0.1 Å outwards. At a charge of −1, with one unpaired electron and 76% of the atoms' spin on two O, its 8 nearest O (at first 2.31 to 2.77 Å away) move by up to 0.2 Å outwards and 0.1 Å inwards. At a charge of 0, its 8 nearest O (at first 2.31 to 2.77 Å away) move by up to 0.2 Å outwards and 0.5 Å inwards, and two O have formed a bond of 1.51 Å.", "At a charge of +2 it can rearrange, but the best such structure that was found misses being stable by 0.17 eV where it comes nearest: one O atom nearby moves 1.7 Å, and then has 1 O at 1.46 Å, while one other O atom moves 1.2 Å, and 4 atoms have between them formed 2 O–O bonds of 1.46 to 1.49 Å.", "The defect's own relaxation in HSE06 gained 0.06 eV at +2, 0.06 eV at +1, 0.07 eV at 0, 0.15 eV at −1 and 0.02 eV at −2. With self-interaction taken out, the study in r²SCAN traps a hole 1.43 eV from the valence-band top, at a charge of −1. Methods can differ by half an eV or more on such a carrier, even on one structure.", "At a charge of −1 the defect can capture an electron from the conduction-band bottom, which frees 4.55 eV. The atoms then move, by 1.8 amu^½ Å in mass-weighted distance, and give 1.22 eV to phonons, so the emission peaks at 3.34 eV. Of that relaxation, 0.42 eV is the correction for the cell's size, mostly for the ions' polarisation beyond it. The motion and its forces are only those within the cell. By the forces that set off that motion, the phonons' mean energy is 68 meV, and so the Huang–Rhys factor is 18. That makes the band 0.68 eV wide at half its height in the cold, and 0.73 eV at 300 K. The two states' parabolas cross 2.3 eV up, which is the classical barrier to capture without light. Any error in HSE06's gap passes into these energies. Stiff modes rule the phonons' mean energy, so the Huang–Rhys factor is a lower bound. In our one test, HSE06 put the emission of C in GaN 0.6 eV too low.", "HSE06 often makes so wide a gap too narrow, by a few tenths of an eV or, in the widest, by over 2 eV, so levels may lie further from one edge or both than is given, and one just inside the true gap may be missed."]}, "run_times": {"this_property": ["Our DFT code, r²SCAN single point (18 atoms, 72 k-points): 12 s on 4 vCPUs (AMD EPYC).", "Our DFT code, HSE06 single point with band energies (18 atoms, 32 k-points, bands at 2 k-points): 44 s on 16 vCPUs (AMD EPYC).", "Our DFT code, r²SCAN single point with band energies (18 atoms, 128 k-points, bands at 4 k-points): 16 s on 4 vCPUs (AMD EPYC).", "Our DFT code, r²SCAN DFPT Γ-point phonons, permittivity and Born charges with their ground state (18 atoms, 72 k-points, further k-points of its own for the field's response): 36 s on 16 vCPUs (AMD EPYC).", "pydefect, finite-size charge corrections, 51 runs: 2 to 6 s each on 4 vCPUs, summing to 2.5 min.", "Its runs, timed or not, include those on the perfect crystal, and the semilocal search for the defect's structures."]}}